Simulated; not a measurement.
{"formula": "AgCoSe2", "space_group": "R-3m", "property": "spin–orbit splittings at the band edges", "method": {"name": "r²SCAN with spin–orbit coupling", "program": "dft", "known_error": "In our tests on 11 semiconductors with no atom heavier than tellurium, r²SCAN's split-off energies were typically 5% under the measured ones (in Carrier and Wei, arXiv:cond-mat/0403409), while its gaps are usually too narrow, and its spin splittings have had only one test against measurement (Sakano et al., arXiv:1205.3005)."}, "notes": ["The bands, and so the gap, were made self-consistent with spin–orbit coupling, with no atom moved.", "The remaining notes are on the crystal's structure and ground state.", "r²SCAN puts Cu's and Ag's filled d levels too high, so such a compound's gap is typically 0.6 to 1.1 eV too narrow, and can close."], "values": {"r²SCAN_gap_without_the_coupling_eV": 0.06, "r²SCAN_gap_with_the_coupling_eV": 0.0}, "structure": {"cell": {"a": 3.53, "c": 22.306}, "sites": [["Ag", "3a", 0, 0, 0], ["Co", "3b", 0, 0, 0.5], ["Se", "6c", 0, 0, 0.1121]], "relaxed_in": "r²SCAN", "starting_structure": "a calculated one from the Alexandria database"}, "ground_state": {"method": "r²SCAN", "program": "dft", "energy_above_hull_meV_per_atom": 16, "magnetic_order": "none"}, "notes_on_the_results": {"notes": ["With the coupling any gap is under 0.05 eV in this functional, so there are no band edges to tell of.", "HSE06 with the coupling keeps a gap, of 0.38 eV."]}, "run_times": {"this_property": ["r²SCAN+SOC single point with band energies (4 atoms, 432 k-points, with a search for the band edges over many further k-points): 6 s on 16 vCPUs (AMD EPYC)."]}}